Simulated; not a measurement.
{"formula": "CePtGe2", "space_group": "Immm", "property": "altermagnetism and spin splitting", "method": {"name": "r²SCAN", "program": "dft", "known_error": "Its classing of a given order agreed with a second analysis for all 137 antiferromagnets in our tests, so it is as sure as the calculated order and structure."}, "notes": ["These values belong to the calculated collinear order, which may well not be the real one, and another order would have others.", "The values leave out spin–orbit coupling.", "The remaining notes are on the crystal's structure and ground state.", "r²SCAN leaves the 4f electron of trivalent Ce at the Fermi level, which can make an insulator a metal. A partly filled 4f shell has several states in r²SCAN, and a calculation can end in one that is up to 0.1 eV per atom above the lowest.", "r²SCAN can give a metal moments that are too large, or that the real one lacks, and can choose the wrong order."], "caution": "The crystal's structure or ground state is in some doubt; see the notes after the results.", "structure": {"cell": {"a": 4.454, "b": 8.802, "c": 16.583}, "sites": [["Ce", "4g", 0, 0.2445, 0], ["Ce", "4i", 0, 0, 0.2037], ["Pt", "8l", 0, 0.2468, 0.3503], ["Ge", "4i", 0, 0, 0.4265], ["Ge", "4j", 0.5, 0, 0.0742], ["Ge", "8l", 0, 0.3491, 0.198]], "relaxed_in": "r²SCAN", "starting_structure": "a calculated one from the Materials Project"}, "values": {"is_altermagnet": false, "largest_spin_moment_within_a_sphere_μB": 1.02}, "ground_state": {"method": "r²SCAN", "program": "dft", "energy_above_hull_meV_per_atom": 0, "magnetic_order": "antiferromagnetic", "kind_of_order_is_decided_in_this_method": false}, "notes_on_the_results": {"notes": ["In the calculated order, spins are opposed in half of the Ce1–Ce2 pairs at 4.01 Å and in all of the Ce1–Ce1 pairs at 4.30 Å. An element's sites are numbered as they come in the structure. The real crystal's pattern can be another.", "It isn't an altermagnet, since a translation takes one spin's atoms to the other's, which makes the two spins' bands the same at every k-point. None of the orders that were searched is one.", "The remaining notes are on the crystal's structure and ground state.", "The magnetic order is undecided, since the lowest states are too close to rank with confidence."]}}